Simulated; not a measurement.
{"formula": "Co2MnAl", "space_group": "Fm-3m", "property": "vacancy", "of": {"defect": "Al vacancy", "ends_as": "Co on Al's site beside a vacancy of Co", "charge": 0}, "method": {"name": "r²SCAN supercell, relaxed in a fixed cell", "program": "dft", "known_error": "In 25 pure metals the vacancy's energy was 0.3 eV from the measured one on average and up to 1.1 eV off; no alloy or metallic compound was checked, and of magnetic compounds only two oxides, whose O vacancies were 0.3 and 0.9 eV too high."}, "notes": ["It is in a ferromagnetic supercell of 64 atoms that repeats every 9.8 Å.", "In the compound the chemical potential of Al is at most its element's, and wherever it is lower, the vacancy costs less by as much.", "The remaining notes are on the crystal's structure and ground state.", "r²SCAN puts the magnetic metals Cr, Fe and Co too low in energy beside many of their compounds, so one that has been made can seem unstable, most of all where that element is among its competing phases.", "r²SCAN can give a metal moments that are too large, or that the real one lacks, and can choose the wrong order."], "values": {"formation_energy_with_its_atom_put_in_its_element_eV": 2.85, "the_same_with_no_atom_moved_eV": 4.99, "element_as": "fcc Al (space group Fm-3m)", "change_of_net_moment_muB": 6.2}, "structure": {"cell": {"a": 5.661}, "sites": [["Co", "8c", 0.25, 0.25, 0.25], ["Mn", "4a", 0, 0, 0], ["Al", "4b", 0.5, 0.5, 0.5]], "relaxed_in": "r²SCAN", "starting_structure": "a calculated one from the Materials Project"}, "ground_state": {"method": "r²SCAN", "program": "dft", "energy_above_hull_meV_per_atom": 8, "magnetic_order": "ferromagnetic"}, "notes_on_the_results": {"notes": ["Relaxing moves the nearest atoms: 8 Co by 0.05 to 2.40 Å inwards; 6 Mn by 0.01 Å outwards on average. One Co atom moves into the empty site and leaves its own, so the defect is an antisite beside a vacancy of Co. The distances that shorten by 0.4 Å or more, to under 3.6 Å, are 3 Co–Co from 2.83 to 2.38 Å, 1 Co–Co from 4.90 to 2.42 Å, 3 Co–Co from 4.00 to 2.42 Å and 3 Co–Mn from 4.69 to 2.89 Å.", "A learned potential (PET-OMat) gave DFT its first guess. It also pushed the atoms around this vacancy to look for other minima, and the lowest that it reached in that way led DFT to the form that counts. Such a search can miss a still lower one. Also relaxed: the same site from its first guess, 1.27 eV higher (its largest move is Co's 0.16 Å)."]}, "run_times": {"this_property": ["The learned potential PET-OMat, relaxations of a supercell with a vacancy (63 atoms, 1 defect position): 28 s on 16 vCPUs (AMD EPYC).", "r²SCAN relaxation in a fixed cell, 3 runs (3×3×3 k-mesh, spin-polarised): from 51 s to 1.8 min (both of those: 63 atoms, 5 steps) on 16 vCPUs (AMD EPYC), summing to 4.0 min.", "r²SCAN single point, 2 runs (4 atoms, spin-polarised): 5 s (432 k-points) and 10 s (3,456 k-points) on 4 vCPUs (AMD EPYC).", "r²SCAN single point, 2 runs (63 atoms, spin-polarised): 86 s (3×3×3 k-mesh) and 4.9 min (6×6×6 k-mesh) on 16 vCPUs (AMD EPYC).", "Together these used 2.9 vCPU-hours.", "Its runs, timed or not, include those on the perfect crystal, but not any shared ones behind its element's energy."]}}